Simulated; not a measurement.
{"formula": "BaSnO3", "space_group": "Pm-3m", "property": "large polarons", "method": {"name": "r²SCAN, by Fröhlich's model and Feynman's solution of it, from the band masses, the Born charges and the vibrations at Γ", "program": "dft", "known_error": "In our tests on six simple semiconductors and halides, the electrons' coupling lay within 20% of the value that follows from measurements in five (listed by Devreese, arXiv:cond-mat/0004497) and was half of it in CuCl (whose measured phonon we took from memory), and holes, edges of d or f bands and compounds of Pb, Bi or Po weren't tested."}, "notes": ["Spin–orbit coupling is left out. Where an edge is made of the levels of Sn, other than s levels, it can change that carrier's mass severalfold, and the other values change with the mass.", "Masses are in electron masses, at the polar phonons' energy from each band edge, and α is the Fröhlich coupling. The model leaves out short-range forces, which can trap a carrier whatever its α.", "The remaining notes are on the crystal's structure and ground state.", "The gap of an oxide of Zn, Cd, In or tetravalent Sn in r²SCAN is often half the real one."], "structure": {"cell": {"a": 4.131}, "sites": [["Ba", "1a", 0, 0, 0], ["Sn", "1b", 0.5, 0.5, 0.5], ["O", "3c", 0, 0.5, 0.5]], "relaxed_in": "r²SCAN", "starting_structure": "a calculated one from the Open Quantum Materials Database"}, "values": {"electron_frohlich_coupling": 1.21, "electron_polaron_binding_meV": 72, "electron_polaron_mass_m_e": 0.24, "hole_frohlich_coupling": 3.54, "hole_polaron_binding_meV": 217, "hole_polaron_mass_m_e": 4.2, "mean_longitudinal_polar_phonon_meV": 58}, "ground_state": {"method": "r²SCAN", "program": "dft", "energy_above_hull_meV_per_atom": 0, "magnetic_order": "none"}, "notes_on_the_results": {"notes": ["ε∞ is 4.35 and ε₀ is 18.3, and 1/ε∞ − 1/ε₀, as a mean over directions, is 0.175. The longitudinal polar modes that screen most lie between 48 and 88 meV.", "Electrons, at Γ: the conductivity mass is 0.20, and α uses ⟨√m⟩² = 0.20. Summed over the polar modes, α is 1.21, and with a mean phonon of 58 meV the length √(ħ/2mω) is 18.3 Å. The polaron is bound by 71.7 meV, and its mass is 0.24.", "Holes, at R: the conductivity mass is 1.8, and α uses ⟨√m⟩² = 1.7, over 3 bands. Summed over the polar modes, α is 3.54, and with a mean phonon of 58 meV the length √(ħ/2mω) is 6.3 Å. The polaron is bound by 217 meV, and its mass is 4.2. The bands' mixing, which is left out, would make the polaron heavier. By direction and band, the masses run from about 0.72 to 13 or more, so one mass stands for them only roughly. At 0.76 Å⁻¹ from this edge the band is still within 0.05 eV of it, where even the heaviest fitted mass would put it 0.18 eV away. So the band is flatter along that way than the model takes it to be, or has another valley there, and these carriers' values are rough.", "The remaining notes are on the crystal's structure and ground state.", "The crystal's relaxation began in space group Pnma with 20 atoms in the primitive cell, and ended within 0.03 Å of the higher symmetry of space group Pm-3m."]}, "run_times": {"this_property": ["r²SCAN DFPT Γ-point phonons, permittivity and Born charges with their ground state (5 atoms, 256 k-points, further k-points of its own for the field's response): 32 s on 4 vCPUs (AMD EPYC).", "r²SCAN single point with band energies, 2 runs (5 atoms, 128 k-points, bands at 35 k-points): 6 to 7 s each on 4 vCPUs (AMD EPYC).", "Together these used 3.0 vCPU-minutes."]}}